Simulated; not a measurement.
{"formula": "Rh4Zn3Sn", "space_group": "R-3m", "property": "orbital make-up of the electronic states", "method": {"name": "r²SCAN, with Löwdin's projections of the states", "program": "our DFT code", "known_error": "In our tests on 61 crystals, our DFT code and VASP agreed within 0.05 eV on a centre and 1 point on a share nine times in ten, but another choice of orbitals often changes a share by 10 to 60% of itself, and typically moves a centre by 0.1 eV, or by 0.3 for an early metal's d and 0.7 for a metal's p."}, "notes": ["Our DFT code projects the states on free atoms' orbitals, made orthogonal by Löwdin's method, and our own script averages over energy, so counts and shares are approximate.", "A shell's centre is the mean energy of the middle 80% of its filled states, over all its element's atoms, and its marks are the means around their 10% and 90% points. Its count includes its share of the bonds, so a formally empty shell has one too.", "In our tests against measurement (in arXiv:1505.05245 and arXiv:2007.11150), r²SCAN put the d states of Zn and Cd 1.6 to 3.2 eV too high.", "Energies are from the Fermi level, and states are counted down to −12 eV, or −17 for Zn 3d, Sn 5s and Sn 5p. A shell may have gaps between its marks, so its centre is a mean and needn't be a level. Weight in a distant band can pull a mark far out, and the centre too.", "Densities of states are of both spins, and are converged to about 5%, except beside narrow peaks and in dips. Those at the Fermi level are averaged over about 0.1 eV, so beside a steep edge they take in its tail.", "The rest of the states lies in shells that aren't named, such as most elements' outer s, or in no orbital, as between the atoms. Most metals' empty p shells aren't projected on, so their neighbours' counts and shares take in part of that weight.", "These states are calculated without spin–orbit coupling, which would split Sn 5p."], "structure": {"cell": {"a": 4.303, "c": 21.122}, "sites": [["Rh", "6c", 0, 0, 0.124], ["Rh", "6c", 0, 0, 0.3746], ["Zn", "3a", 0, 0, 0], ["Zn", "6c", 0, 0, 0.2541], ["Sn", "3b", 0, 0, 0.5]], "relaxed_in": "r²SCAN", "starting_structure": "a calculated one from the Alexandria database"}, "values": {"filled_shells": {"Rh 4d": {"electrons_per_atom": 8.7, "centre_eV": -2.27, "lower_mark_eV": -4.9, "upper_mark_eV": -0.8}, "Zn 3d": {"electrons_per_atom": 10.0, "centre_eV": -6.97, "lower_mark_eV": -7.3, "upper_mark_eV": -6.1}, "Sn 5s": {"electrons_per_atom": 1.3, "centre_eV": -8.61, "lower_mark_eV": -10.1, "upper_mark_eV": -3.9}, "Sn 5p": {"electrons_per_atom": 2.8, "centre_eV": -4.34, "lower_mark_eV": -7.0, "upper_mark_eV": -1.5}}, "states_at_the_fermi_level_per_eV_per_atom": 0.3, "mean_states_per_eV_per_atom_in_ranges_from_the_fermi_level": {"−1.5 to 0 eV": 1.04, "−0.3 to 0 eV": 0.35, "0 to 0.3 eV": 0.27, "0 to 1.5 eV": 0.32}, "shares_at_the_fermi_level_percent": {"Rh 4d": 76, "Sn 5p": 6, "Zn 3d": 2, "Sn 5s": 1, "the rest": 15}, "states_at_the_fermi_level_per_eV_per_atom_of_its_element": {"Rh 4d": 0.46, "Zn 3d": 0.012, "Sn 5s": 0.03, "Sn 5p": 0.14}}, "ground_state": {"method": "r²SCAN", "program": "our DFT code", "energy_above_hull_meV_per_atom": 0, "magnetic_order": "none"}, "notes_on_the_results": {"notes": ["Within 1.5 eV of the Fermi level the density of states, per eV and atom and averaged over about 0.1 eV, is highest (1.79) at −1.05 eV. It stays above half of that from −2.38 to −0.68 eV, which reaches beyond those 1.5 eV. Within 1.5 eV of the Fermi level it is lowest (0.15) at +0.50 eV."]}, "run_times": {"this_property": ["Our DFT code, r²SCAN single point with density of states (8 atoms, 10×10×10 k-mesh, 18×18×18 k-mesh for the density of states): 28 s on 16 vCPUs (AMD EPYC)."]}}